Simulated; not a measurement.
{"formula": "Sr3In2Sn4", "space_group": "C2/m", "property": "Mössbauer parameters", "of": {"nucleus": "119Sn"}, "method": {"name": "r²SCAN", "program": "dft", "known_error": "In our tests its isomer shifts missed 27 measured ones by 0.12 mm/s on average, and its splittings were typically a quarter off, and too large for tin(II)."}, "notes": ["The parameters are for atoms at rest. Velocities are for the γ ray of 23.87 keV. The splitting has the sign of eQVzz, for the excited level's tabulated quadrupole moment Q of −132 mb (Stone, IAEA, INDC(NDS)-0833, 2021). A site's number counts its element's sites in the structure's order.", "The isomer shift is against CaSnO₃ or SnO₂, from the density at the nucleus by a straight line that is fitted to the measured shifts of 27 sites. How well it ranks similar crystals hasn't been tested.", "Spin–orbit coupling is left out, which can move the gradients at and beside In and Sn. In our tests it moved some heavy elements' by next to nothing, and Bi's in Bi₂Se₃ by over half."], "values": {"sites": {"Sn1": {"isomer_shift_mm_per_s": 2.2, "quadrupole_splitting_mm_per_s": -0.84, "Vzz_1e21_V_per_m2": 9.43, "asymmetry": 0.69, "Vzz_axis": "along b"}, "Sn2": {"isomer_shift_mm_per_s": 2.14, "quadrupole_splitting_mm_per_s": -0.52, "Vzz_1e21_V_per_m2": 5.8, "asymmetry": 0.67, "Vzz_axis": "towards a neighbouring In"}}, "mean_isomer_shift_mm_per_s": 2.17}, "structure": {"cell": {"a": 17.736, "b": 4.63, "c": 7.726, "beta": 111.22}, "sites": [["Sr", "2a", 0, 0, 0], ["Sr", "4i", 0.1415, 0, 0.5895], ["In", "4i", 0.3338, 0, 0.0399], ["Sn", "4i", 0.2044, 0, 0.2096], ["Sn", "4i", 0.4993, 0, 0.6803]], "relaxed_in": "r²SCAN", "starting_structure": "a calculated one from the Alexandria database"}, "ground_state": {"method": "r²SCAN", "program": "dft", "energy_above_hull_meV_per_atom": 62, "magnetic_order": "none"}, "notes_on_the_results": {"notes": ["By Löwdin's projections, Sn1's valence shell holds 1.38 s and 2.85 p electrons, of which the p orbital along the axis of Vzz holds 0.84 electrons, and the two across it 1.00 each on average; Sn2's valence shell holds 1.36 s and 2.88 p electrons, of which the p orbital along the axis of Vzz holds 0.91 electrons, and the two across it 0.99 each on average. These counts move charge from anions to cations, so they compare only between sites with like neighbours, and to about 0.03 electron. In our tests an imbalance of under 0.2 electron followed the gradient poorly. In a few test crystals an s electron was worth about +3.6 mm/s of shift, and a p electron −0.4.", "The remaining notes are on the crystal's structure and ground state.", "Another structure of this formula, one from Alexandria in space group C2/m too but with its atoms arranged differently, lies 26 meV per atom below the crystal."]}, "run_times": {"this_property": ["r²SCAN single point with electric field gradients, 2 runs (9 atoms): 23 s (648 k-points) and 54 s (1,536 k-points) on 16 vCPUs (Intel Xeon).", "r²SCAN single point (9 atoms, 405 k-points): 18 s on 16 vCPUs (Intel Xeon).", "Together these used 25 vCPU-minutes."]}}